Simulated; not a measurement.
{"formula": "C12H24HgI2O6", "space_group": "C2/m", "property": "effective masses", "method": {"name": "r²SCAN+rVV10 without spin–orbit coupling or phonons, as the bare bands' conductivity masses, averaged over each edge's carriers at 300 K", "program": "The DFT code and BoltzTraP2 26.3.1"}, "notes": ["A carrier's mass is the harmonic mean over directions.", "The distance to the next band is the least at one k-point, among the states within 0.1 eV of the edge.", "Spin–orbit coupling on its heavy atoms can change the masses markedly.", "Coordinates of k are in the reciprocal axes of the conventional cell.", "The remaining notes are on the crystal's structure and ground state.", "In a crystal of molecules, the gap in r²SCAN+rVV10 was typically 35 to 45% narrower than by G₀W₀ in our tests.", "With spin–orbit coupling a gap in r²SCAN+rVV10 is usually too narrow, so it needn't be nearer the real one than the gap without."], "caution": "Some of these results are doubtful; see the notes after them.", "values": {"electron_mass_mₑ": 1.1, "electron_masses_by_direction_mₑ": {"at 2° from c": 0.41, "along b": 4.8, "at 2° from the normal to the bc plane": 10}, "electron_density_of_states_mass_mₑ": 2.2, "effective_density_of_conduction_states_at_300_K_per_cm3": 8.4e+19, "conduction_bottom_at": "zone-boundary point k = (0, 1, 0)", "distance_to_the_next_conduction_band_eV": 2.29, "hole_mass_mₑ": 7.7, "hole_masses_by_direction_mₑ": {"at 10° from c": 3.3, "at 10° from the normal to the bc plane": 16, "along b": 47}, "hole_density_of_states_mass_mₑ": 13, "effective_density_of_valence_states_at_300_K_per_cm3": 1.1e+21, "valence_top_at": "zone-boundary point k = (0.5, 0.5, −0.5)", "distance_to_the_next_valence_band_eV": 0.0}, "structure": {"cell": {"a": 12.789, "b": 11.239, "c": 8.984, "beta": 135.34}, "sites": [["Hg", "2a", 0, 0, 0], ["H", "8j", 0.0257, 0.3932, 0.6715], ["H", "8j", 0.1078, 0.3064, 0.2406], ["H", "8j", 0.131, 0.4014, 0.1079], ["H", "8j", 0.1437, 0.2081, 0.7357], ["H", "8j", 0.171, 0.2953, 0.6], ["H", "8j", 0.2, 0.397, 0.942], ["C", "8j", 0.0827, 0.3165, 0.0961], ["C", "8j", 0.1468, 0.3958, 0.7782], ["C", "8j", 0.1986, 0.2879, 0.7468], ["O", "4i", 0.3139, 0, 0.2622], ["O", "8j", 0.1447, 0.2212, 0.0769], ["I", "4i", 0.0761, 0, 0.362]], "relaxed_in": "r²SCAN+rVV10", "starting_structure": "a measured one from the Crystallography Open Database"}, "ground_state": {"method": "r²SCAN+rVV10", "program": "dft", "energy_above_hull_meV_per_atom": 194, "magnetic_order": "none"}, "notes_on_the_results": {"notes": ["The remaining notes are on the crystal's structure and ground state.", "Its volume ends 6% smaller than in the measured structure from which it began. The calculation leaves out thermal and zero-point expansion."], "on_the_method": {"known_error": "We have no test on crystals of molecules or on bands as narrow as its holes', whose masses depend strongly on the functional, and whose real carriers often hop as small polarons."}}, "run_times": {"this_property": ["r²SCAN+rVV10 single point with band energies, 6 runs (45 atoms, 3×3×3 k-mesh): from 14 s (bands at 39 k-points) to 48 s (bands at 320 k-points) on 16 vCPUs (Intel Xeon), summing to 3.0 min.", "BoltzTraP2, band interpolation and Boltzmann transport (45 atoms, 8 bands, 561 irreducible k-points): 20 s on 4 vCPUs (AMD EPYC).", "Together these used 50 vCPU-minutes."]}}